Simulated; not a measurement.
{"formula": "NiCr7O12", "space_group": "R3c", "property": "orbital make-up of the electronic states", "method": {"name": "r²SCAN+U (U = 2.4 eV on Ni and 1 eV on Cr), with Löwdin's projections of the states", "program": "our DFT code", "known_error": "In our tests on eleven compounds of Cr to Ni, VASP's U, which acts on other orbitals than our DFT code's, gave the d states 1 to 9 points more of the valence edge, in one made the lowest empty state another band's, and moved the d states' centre up by up to 0.4 eV and the anion's p down by up to 0.6 in the five where those were compared, while another choice of orbitals often changes a share by 10 to 60% of itself."}, "notes": ["Our DFT code projects the states on free atoms' orbitals, made orthogonal by Löwdin's method, and our own script averages over energy, so counts and shares are approximate.", "A shell's centre is the mean energy of the middle 80% of its filled states, over all its element's atoms, and its marks are the means around their 10% and 90% points. Its count includes its share of the bonds, so a formally empty shell has one too.", "What a shell has below the lowest energy that is counted, as in the 2s bands of N, O and F, is left out, so its count can be short.", "Energies are from the Fermi level, and states are counted down to −12 eV. A shell may have gaps between its marks, so its centre is a mean and needn't be a level. Weight in a distant band can pull a mark far out, and the centre too.", "The U lowers the filled states of the shell that it acts on and raises the empty ones, so these figures depend on its size.", "Densities of states are of both spins, and are converged to about 5%, except beside narrow peaks and in dips. Those at the Fermi level are averaged over about 0.1 eV, so beside a steep edge they take in its tail.", "The rest of the states lies in shells that aren't named, such as most elements' outer s, or in no orbital, as between the atoms. Most metals' empty p shells aren't projected on, so their neighbours' counts and shares take in part of that weight.", "The remaining notes are on the crystal's structure and ground state.", "r²SCAN+U can choose the wrong magnetic order, or give one to a crystal that really has none."], "caution": "The crystal's structure or ground state is in some doubt; see the notes after the results.", "values": {"filled_shells": {"Ni 3d": {"electrons_per_atom": 8.2, "centre_eV": -3.24, "lower_mark_eV": -5.9, "upper_mark_eV": -1.4}, "Cr 3d": {"electrons_per_atom": 4.1, "centre_eV": -2.56, "lower_mark_eV": -5.8, "upper_mark_eV": -0.4}, "O 2p": {"electrons_per_atom": 5.0, "centre_eV": -3.91, "lower_mark_eV": -6.1, "upper_mark_eV": -1.4}}, "states_at_the_fermi_level_per_eV_per_atom": 0.26, "mean_states_per_eV_per_atom_in_ranges_from_the_fermi_level": {"−1.5 to 0 eV": 0.7, "−0.3 to 0 eV": 0.44, "0 to 0.3 eV": 0.16, "0 to 1.5 eV": 0.033}, "shares_at_the_fermi_level_percent": {"Cr 3d": 50, "O 2p": 41, "Ni 3d": 5, "the rest": 4}, "states_at_the_fermi_level_per_eV_per_atom_of_its_element": {"Ni 3d": 0.26, "Cr 3d": 0.37, "O 2p": 0.18}}, "structure": {"cell": {"a": 9.932, "c": 13.57}, "sites": [["Ni", "6a", 0, 0, 0.0003], ["Cr", "6a", 0, 0, 0.1974], ["Cr", "18b", 0.0003, 0.5009, 0.0039], ["Cr", "18b", 0.0012, 0.5001, 0.7004], ["O", "18b", 0.0004, 0.3471, 0.6023], ["O", "18b", 0.0142, 0.1856, 0.4342], ["O", "18b", 0.1551, -0.0015, 0.1042], ["O", "18b", 0.1681, 0.4867, 0.4352]], "relaxed_in": "r²SCAN+U (U = 2.4 eV on Ni and 1 eV on Cr)", "starting_structure": "a calculated one from the Open Quantum Materials Database"}, "ground_state": {"method": "r²SCAN+U", "program": "our DFT code", "energy_above_hull_meV_per_atom": 23, "magnetic_order": "ferrimagnetic", "kind_of_order_is_decided_in_this_method": false}, "notes_on_the_results": {"notes": ["Within 1.5 eV of the Fermi level the density of states, per eV and atom and averaged over about 0.1 eV, is highest (1.05) at −0.60 eV. It stays above half of that from −1.33 to −0.18 eV. Within 1.5 eV of the Fermi level it is lowest (0.000) at +1.40 eV.", "The remaining notes are on the crystal's structure and ground state.", "The magnetic order is undecided, since the lowest states are too close to rank with confidence.", "In its magnetic order, a distortion shifts atoms by up to 0.03 Å, which is averaged out in the structure that is given.", "The electrons with a U may settle in several states, and this is the lowest that a search found in this cell.", "The ground state's Fermi level lies about 0.2 eV below a gap of about 2.4 eV, with 2 holes between them for every 40 atoms. A functional without exact exchange, or a high symmetry, can spread out a carrier that the real crystal traps.", "The crystal comes out as a metal with its U, which suits insulators: a U favours moments, and an order of charges or orbitals that would open a gap can be missed."]}, "run_times": {"this_property": ["Our DFT code, r²SCAN+U single point with density of states (40 atoms, 5×5×5 k-mesh, 9×9×9 k-mesh for the density of states, spin-polarised): 29 min on 16 vCPUs (Intel Xeon)."]}}